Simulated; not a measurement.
{"formula": "Pd8Pt2Te", "space_group": "C2/m", "property": "Bader charges", "method": {"name": "r²SCAN, with Bader's analysis of the density", "program": "our DFT code", "known_error": "In our tests on over 100 crystals, our DFT code's and VASP's mean charges of an element differed by 0.01 e in the median, and by about 0.3 e at most, in perchlorates, where our DFT code's match a calculation with all the electrons."}, "notes": ["Sites are numbered by element in the order of the structure's list, and are given only where an element's atoms differ by 0.05 e or more.", "A Bader charge is not an oxidation state: in a salt it's usually smaller, and in an alloy it also counts how the atoms share the space.", "Our own script averages the atoms' charges, and gives any maximum of the density on a bond between two like atoms of a non-metal or metalloid to those atoms.", "Electrons between the atoms, as in an electride, count as an atom's unless the density has a maximum there.", "The values leave out spin–orbit coupling."], "structure": {"cell": {"a": 14.297, "b": 3.991, "c": 6.15, "beta": 103.86}, "sites": [["Pd", "4i", 0.0914, 0, 0.4557], ["Pd", "4i", 0.1831, 0, 0.9066], ["Pd", "4i", 0.3616, 0, 0.8159], ["Pd", "4i", 0.4538, 0, 0.2732], ["Pt", "4i", 0.2726, 0, 0.3661], ["Te", "2a", 0, 0, 0]], "relaxed_in": "r²SCAN", "starting_structure": "a calculated one from the Alexandria database"}, "values": {"mean_charges_e": {"Pd": -0.01, "Pt": -0.19, "Te": 0.45}, "charges_of_unlike_sites_e": {"Pd1": 0.0, "Pd2": 0.01, "Pd3": -0.01, "Pd4": -0.05}, "mean_basin_volumes_Å3": {"Pd": 14.9, "Pt": 16.9, "Te": 17.8}}, "ground_state": {"method": "r²SCAN", "program": "our DFT code", "energy_above_hull_meV_per_atom": 22, "magnetic_order": "none"}, "run_times": {"this_property": ["Our DFT code, r²SCAN single point with Bader charges (11 atoms, 600 k-points): 26 s on 16 vCPUs (AMD EPYC)."]}}